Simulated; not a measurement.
{"formula": "Cu2HgSnSeS3", "space_group": "Cm", "property": "point defect", "of": {"defect": "S on Se's site"}, "method": {"name": "r²SCAN supercell at one k-point, searched from several starting structures in PBEsol, corrected for its size, and set against HSE06's band edges", "program": "VASP 6.6.1, with our DFT code for the band edges and the permittivity, and pydefect 0.10.1 for the correction", "known_error": "This sort of defect wasn't checked systematically, but donors' levels deeper than 0.1 eV were 0.4 eV from measured ones on average, and anion vacancies' 0.6 eV; formation energies were 0.5 eV off for Schottky and Frenkel pairs, nearly all in halides, and a like calculation of neutral oxygen vacancies was 0.8 eV off; those tests had no host whose gap r²SCAN closes."}, "notes": ["Charges from +2 to −2 were calculated, in a supercell of 48 atoms whose images lie 10.5 Å apart. There, at one mean-value k-point, away from Γ, VASP relaxed 15 defect structures with PBEsol, and then, with r²SCAN, the best at each charge that the defect held. A relaxation stops, often at its first step in the second functional, once it is predicted to gain under 4 meV more in the first or 8 meV in the second, and that gain is counted. One that runs out of steps may have up to 50 meV left. The size correction (after Kumagai and Oba) uses a static permittivity of 14.2 to 17.0 by axis, from our DFT code's perturbation theory with r²SCAN. That functional gives this crystal next to no gap, so the permittivity is a rough one, from a coarse k-mesh that avoids the points of high symmetry.", "An electron that might trap itself beside it wasn't sought. Only the nearest neighbours are listed, so longer bonds may be left out.", "The remaining notes are on the crystal's structure and ground state.", "r²SCAN puts Cu's and Ag's filled d levels too high, so such a compound's gap is typically 0.6 to 1.1 eV too narrow, and can close."], "caution": "Some of these results are doubtful; see the notes after them.", "values": {"host_band_gap_eV": 0.62, "stable_charges": [0], "transition_levels": [], "formation_energy_with_fermi_level_at_valence_band_top_eV": {"0": -0.13}, "formation_energy_with_fermi_level_in_mid_gap_eV": -0.13, "growth_for_these_energies": {"favours_the_defect": "most", "chemical_potentials_from_elements_at_0_K_eV": {"S": -0.51, "Se": -0.52}, "in_equilibrium_with": ["the phases into which the crystal would decompose, in its place", "elemental Hg", "solid HgSe from the Materials Project", "solid SnS from the Materials Project", "solid Sn₂S₃ from the Materials Project"]}, "opposite_growth": {"chemical_potentials_from_elements_at_0_K_eV": {"S": -0.51, "Se": -0.44}, "in_equilibrium_with": ["the phases into which the crystal would decompose, in its place", "solid SnS from the Materials Project", "solid SnSe from the Materials Project"], "adds_to_formation_energy_eV": 0.08}}, "structure": {"cell": {"a": 7.993, "b": 7.996, "c": 6.811, "beta": 125.59}, "sites": [["Cu", "4b", 0, 0.2354, 0], ["Hg", "2a", 0.4927, 0, 0.4815], ["Sn", "2a", 0.9855, 0, 0.4834], ["Se", "2a", 0.3779, 0, 0.7762], ["S", "2a", 0.8892, 0, 0.7654], ["S", "4b", 0.351, 0.2607, 0.2053]], "relaxed_in": "r²SCAN", "starting_structure": "a calculated one from the Open Quantum Materials Database"}, "ground_state": {"method": "r²SCAN", "program": "our DFT code", "energy_above_hull_meV_per_atom": 26, "magnetic_order": "none"}, "notes_on_the_results": {"notes": ["Its formation energy is below zero at every Fermi level, so either the crystal takes up this defect in bulk, or a competing phase that would limit it isn't listed.", "Aligned by the mean electrostatic potential, HSE06's valence-band top lies 0.58 eV below r²SCAN's, and its conduction-band bottom 0.01 eV above r²SCAN's, whose gap is 0.04 eV with the supercell's settings. Since its bands meet or nearly do, r²SCAN's edges needn't be the same states as HSE06's, so whatever rests on them is rough. Spin–orbit coupling is left out, and may narrow that gap by up to a few tenths of an eV. Unless it is said below, a deep level stays put while those edges move, so its depth changes by that edge's shift.", "The defect is neutral at every Fermi level, with no level in the gap.", "At a charge of 0, it has 2 Cu at 2.33 Å, 1 Sn at 2.46 Å and 1 Hg at 2.59 Å, where Se had 2 Cu at 2.45 Å, 1 Sn at 2.56 Å and 1 Hg at 2.65 Å.", "These energies put the crystal 26 meV per atom above its competing phases of other formulas, which is within the functional's error, so it is taken as level with them, which narrows the chemical potentials' range or fixes them."]}, "run_times": {"this_property": ["Our DFT code, r²SCAN single point (8 atoms, 60 k-points): 6 s on 4 vCPUs (AMD EPYC).", "Our DFT code, HSE06 single point with band energies, 2 runs (8 atoms, 80 k-points): 1.7 min (bands at 5 k-points) and 2.6 min (bands at 2 k-points) on 16 vCPUs (Intel Xeon).", "Our DFT code, HSE06 single point (8 atoms, 80 k-points): 80 s on 16 vCPUs (Intel Xeon).", "Our DFT code, r²SCAN single point with band energies (8 atoms, 5×5×5 k-mesh, bands at 4 k-points): 12 s on 4 vCPUs (AMD EPYC).", "Our DFT code, r²SCAN DFPT permittivity and Born charges with their ground state (8 atoms, 48 k-points): 3.1 min on 16 vCPUs (Intel Xeon).", "Our DFT code, r²SCAN DFPT Γ-point phonons with their ground state (8 atoms, 48 k-points): 11 min on 16 vCPUs (Intel Xeon).", "pydefect, finite-size charge corrections, 12 runs: 2 s each on 4 vCPUs (AMD EPYC), summing to 24 s.", "Its runs, timed or not, include those on the perfect crystal, and any on an element, but not those behind its hull of competing phases."]}}